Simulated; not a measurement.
{"formula": "YMg4Cu", "space_group": "Pmma", "property": "Bader charges", "method": {"name": "r²SCAN, with Bader's analysis of the density", "program": "our DFT code", "known_error": "In our tests on over 100 crystals, our DFT code's and VASP's mean charges of an element differed by 0.01 e in the median, and by about 0.3 e at most, in perchlorates, where our DFT code's match a calculation with all the electrons."}, "notes": ["Sites are numbered by element in the order of the structure's list, and are given only where an element's atoms differ by 0.05 e or more.", "A Bader charge is not an oxidation state: in a salt it's usually smaller, and in an alloy it also counts how the atoms share the space.", "Our own script averages the atoms' charges, and gives any maximum of the density on a bond between two like atoms of a non-metal or metalloid to those atoms.", "Electrons between the atoms, as in an electride, count as an atom's unless the density has a maximum there."], "values": {"mean_charges_e": {"Y": 1.28, "Mg": 0.74, "Cu": -3.86}, "charges_of_unlike_sites_e": {"Mg1": 1.13, "Mg2": 0.1, "Mg3": 0.85}, "mean_basin_volumes_Å3": {"Y": 22.1, "Mg": 14.6, "Cu": 47.4}, "electrons_outside_the_atoms_per_formula_unit": 0.36}, "structure": {"cell": {"a": 8.518, "b": 4.124, "c": 7.501}, "sites": [["Y", "2e", 0.25, 0, 0.4003], ["Mg", "2a", 0, 0, 0], ["Mg", "2f", 0.25, 0.5, 0.0522], ["Mg", "4j", 0.0617, 0.5, 0.6928], ["Cu", "2e", 0.25, 0, 0.7944]], "relaxed_in": "r²SCAN", "starting_structure": "a calculated one from the Alexandria database"}, "ground_state": {"method": "r²SCAN", "program": "our DFT code", "energy_above_hull_meV_per_atom": 19, "magnetic_order": "none"}, "notes_on_the_results": {"notes": ["The density has maxima away from the nuclei, whose 0.36 electrons per formula unit belong to no atom.", "The basins leave out 3% of the cell, where the density is under 0.001 electrons per bohr³ or belongs to no atom.", "The remaining notes are on the crystal's structure and ground state.", "The crystal lies 19 meV per atom above another structure of this formula, one from the Materials Project in space group Cmmm."]}, "run_times": {"this_property": ["Our DFT code, r²SCAN single point with Bader charges (12 atoms, 360 k-points): 16 s on 16 vCPUs (AMD EPYC)."]}}